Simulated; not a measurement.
{"formula": "Y6SnP2S3", "space_group": "C2/m", "property": "plasma frequency and Fermi velocity", "method": {"name": "r²SCAN", "program": "The DFT code and BoltzTraP2 26.3.1", "known_error": "In our tests on 28 metals, its plasma frequencies missed the measured ones by 13% in the median and were mostly too high, most of all in the magnets Fe and FeSn, at 1.7 and 2.6 times the measured."}, "notes": ["BoltzTraP2 interpolated the bands from 4483 irreducible k-points. The sums over the Fermi surface are at 300 K, without spin–orbit coupling. The plasma frequency is Drude's, unscreened. All electrons are taken to have one mean free path λ, which isn't calculated. Correlations that make electrons heavier are left out."], "structure": {"cell": {"a": 17.607, "b": 4.017, "c": 8.116, "beta": 102.94}, "sites": [["Y", "4i", 0.1704, 0, 0.5785], ["Y", "4i", 0.1718, 0, 0.095], ["Y", "4i", 0.4974, 0, 0.7342], ["Sn", "2a", 0, 0, 0], ["P", "4i", 0.3321, 0, 0.6636], ["S", "2c", 0, 0, 0.5], ["S", "4i", 0.3333, 0, 0.1683]], "relaxed_in": "r²SCAN", "starting_structure": "a calculated one from the Alexandria database"}, "values": {"plasma_frequency_eV": 3.73, "rms_fermi_velocity_1e5_m_per_s": 6.36, "resistivity_times_mean_free_path_1e-16_ohm_m2": 24.2, "lowest_plasma_frequency_eV": 3.49, "highest_plasma_frequency_eV": 3.92, "resistivity_times_mean_free_path_along_best_axis_1e-16_ohm_m2": 22.6, "resistivity_times_mean_free_path_along_worst_axis_1e-16_ohm_m2": 26.6}, "ground_state": {"method": "r²SCAN", "program": "dft", "energy_above_hull_meV_per_atom": 51, "magnetic_order": "none"}, "notes_on_the_results": {"notes": ["The plasma frequency is 3.92 eV at 6° from the normal to the bc plane, 3.75 along b and 3.49 at 6° from c, with a root mean square of 3.73. On their own k-mesh, these sums have 0.31 states per eV and atom at the Fermi level.", "The resistivity times λ is 22.6 × 10⁻¹⁶ Ω m² along b, 23.6 at 19° from the normal to the bc plane and 26.6 at 19° from c, with a harmonic mean of 24.2."]}, "run_times": {"this_property": ["r²SCAN single point with band energies, 11 runs (12 atoms, 160 k-points): from 11 s (bands at 82 k-points) to 51 s (bands at 1,574 k-points) on 16 vCPUs (AMD EPYC), summing to 5.3 min.", "BoltzTraP2, band interpolation and Boltzmann transport, 4 runs (12 atoms, 4 bands): from 4 s (82 irreducible k-points) to 14 s (1,574 irreducible k-points) on 4 vCPUs (AMD EPYC), summing to 28 s.", "BoltzTraP2, band interpolation and Boltzmann transport (12 atoms, 4 bands, 4,483 irreducible k-points): 71 s on 32 vCPUs (AMD EPYC).", "Together these used 2.1 vCPU-hours."]}}